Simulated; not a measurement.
{"reaction": "[Ag(OMe)]2 → 2 Ag(OMe)", "what": "Splitting the dimer of methoxosilver, in the gas", "ligands": {"OMe": "methoxo"}, "about": "Each species is calculated as one uncharged molecule in vacuum, in its lowest form found, whatever its form in a real solid, liquid or vapour. Molecules are chosen to fill series, and some have never been made.", "series": ["Splitting the dimer of M(OMe), in the gas", "Splitting the dimer of AgZ, in the gas"], "method": {"program": "Our DFT code, in Gaussian basis sets, with all electrons and scalar relativity (X2C).", "structures": "Shapes, conformers and spins were searched with the learned potential OrbMol-v2. The lowest few of each spin were then relaxed in PBE0-D3(BJ), which also gave the harmonic vibrations. That used x2c-TZVPPall on C and H, and the energies' basis on other atoms.", "energies": "Single points on those structures, each with a search for lower electronic states, in x2c-TZVPPall (quadruple zeta from K on) with added diffuse functions, and with no counterpoise correction. Open shells are unrestricted, and so is a singlet where that lowers it. Each species has the spin that is lowest in ωB97M-V, which is the main method. ωB97M(2) is a double hybrid. Its second-order term can fail badly for a partly filled d shell, above all in the first row.", "CCSD(T)": "On restricted Hartree–Fock orbitals, in x2c-TZVPPall, plus MP2's change on going to x2c-QZVPPall with added diffuse functions. Hf to Hg instead have cc-pwCVTZ-PP and cc-pwCVQZ-PP, with core potentials. The valence is correlated, with any shells just under it, and the rest is frozen. It isn't extrapolated to a complete basis.", "ωB97M-V in PySCF": "A repeat in a second code, PySCF, on the same structures, in def2-TZVPPD, which has core potentials beyond Kr and otherwise no relativity.", "thermal_terms": "An ideal gas at 1 bar, of rigid rotors with PBE0-D3(BJ)'s unscaled harmonic vibrations. The entropy of modes under about 100 cm⁻¹ is damped by Grimme's formula. Only one conformer counts, so entropies and free energies of floppy molecules are rough. All the methods share these terms, and the spin–orbit shift.", "charges_and_bond_orders": "Intrinsic charges and spin populations come from our DFT code's own form of intrinsic atomic orbitals, and bond orders are Wiberg–Mayer indices in similar orbitals.", "spin_orbit_coupling": "Its shift is that of self-consistent two-component PBE0, in a triple-zeta basis with spin–orbit core potentials on heavy atoms. A light degenerate radical has its first-order lowering instead, and a free F, Cl or Br atom has its hydride's shift plus that lowering (an atom's from our DFT code's built-in PBE atom)."}, "check_against_measurements": "This reaction counts as unchecked, as the check had too few cases like it. On 20 measured enthalpies of splitting dimers (halides of Li, Na, K, Al, Ga, In, Sn and Fe, and Al2Me6), ωB97M-V is off by a mean of 5 kJ/mol (3.1%), and passes the marks that were set beforehand.", "check_of_the_search": "Of 139 random reactions that were searched again, with 2.5 times the effort and other random starts, 0 of 263 species and 2 of 32 saddles came out over 4 kJ/mol lower. The largest fall in a barrier was 41 kJ/mol (13%). The reaction enthalpies moved by a mean of 0.1 kJ/mol (0.04%). That leaves out 1 whose repeat hadn't ended.", "products_less_reactants": {"enthalpy_at_298_K_kJ_per_mol": {"ωB97M-V": 181.3, "PBE0-D3(BJ)": 162.9, "r²SCAN-D4": 164.8, "ωB97M(2)": 182.6, "CCSD(T)": 178.1, "ωB97M-V in PySCF": 181.1}, "agreement": "The 6 values agree on its sign. They span 20 kJ/mol, or 11% of ωB97M-V's.", "its_parts_kJ_per_mol": {"ωB97M-V electronic energy": 186.6, "spin–orbit shift": 0.5, "PBE0-D3(BJ) zero-point energy": -4.0, "heating to 298 K": -1.7}, "PBE0-D3(BJ)_entropy_at_298_K_J_per_mol_K": 164, "ωB97M-V_Gibbs_energy_at_1_bar_kJ_per_mol": {"298 K": 132, "500 K": 97, "700 K": 63}, "D3(BJ)_dispersion's_part_of_PBE0's_value_kJ_per_mol": 11.7}, "ceilings_on_the_rate": {"method": "A rough ceiling, as no path was searched: the equilibrium constant, times the rate at which the two products would rejoin if every collision of hard spheres 5 Å across did so, and at most kT/h. A barrier to rejoining, a change of spin or the need to line up makes the real rate lower, perhaps by powers of ten. It's the forward rate alone, in the high-pressure limit, so a small molecule at a reactor's pressure can be far slower, and a surface far faster. The rates aren't checked against measurements, and an error of 10 kJ/mol changes one 8-fold at 300 °C. The methods share their entropies, whose error can be tenfold too, and isn't in the spread.", "200 °C": {"log10_of_the_rate_per_s": {"ωB97M-V": -1.9, "PBE0-D3(BJ)": 0.2, "r²SCAN-D4": -0.1, "ωB97M(2)": -2.0, "CCSD(T)": -1.5}, "spread_across_methods_in_powers_of_ten": 2.2, "in_ωB97M-V": {"set_by": "the products' parting", "ΔH_kJ_per_mol": 178, "log10_of_the_prefactor_of_exp(−ΔH/RT)_per_s": 17.8}}, "300 °C": {"log10_of_the_rate_per_s": {"ωB97M-V": 1.6, "PBE0-D3(BJ)": 3.3, "r²SCAN-D4": 3.1, "ωB97M(2)": 1.5, "CCSD(T)": 1.9}, "spread_across_methods_in_powers_of_ten": 1.8, "in_ωB97M-V": {"set_by": "the products' parting", "ΔH_kJ_per_mol": 177, "log10_of_the_prefactor_of_exp(−ΔH/RT)_per_s": 17.7}}, "400 °C": {"log10_of_the_rate_per_s": {"ωB97M-V": 4.1, "PBE0-D3(BJ)": 5.5, "r²SCAN-D4": 5.3, "ωB97M(2)": 4.0, "CCSD(T)": 4.3}, "spread_across_methods_in_powers_of_ten": 1.5, "in_ωB97M-V": {"set_by": "the products' parting", "ΔH_kJ_per_mol": 175, "log10_of_the_prefactor_of_exp(−ΔH/RT)_per_s": 17.7}}}, "species": [{"species": "[Ag(OMe)]2", "name": "methoxosilver dimer", "formula": "C2H6Ag2O2", "spin": "singlet", "spins_tried": ["singlet", "quintet"], "starts_relaxed": {"by the learned potential": 70, "by DFT, until clearly higher": 6}, "in_PBE0-D3(BJ)": {"bonds_to_the_centre": [{"ligand": "OMe", "count": 2, "binds": "bridging", "distances_Å": {"Ag–O": [2.206, 2.206]}, "sum_of_those_bonds'_orders": 0.6, "ligand's_intrinsic_charge_e": -0.68}], "angles_degrees": {"O–Ag–O": [99]}, "distance_between_the_centres_Å": 2.876, "bond_order_between_the_centres": 0.0, "centre's_charge_e": {"intrinsic": 0.68, "Bader": 0.63}, "dipole_moment_D": 0.0, "highest_filled_level_eV": -6.17, "orbital_gap_eV": 3.96, "zero_point_energy_kJ_per_mol": 214.6, "entropy_at_298_K_J_per_mol_K": 426, "strongest_harmonic_infrared_bands_[cm⁻¹,km/mol]": [[315, 94], [1117, 442], [2949, 363], [2995, 150], [3008, 95]], "atoms_Å": "Ag 0.000 0.000 0.000; C 0.917 -1.141 -2.898; O 0.954 -0.089 -1.987; H 1.434 -2.026 -2.500; H -0.104 -1.455 -3.164; H 1.425 -0.869 -3.835; Ag -0.014 1.885 -2.172; C -0.932 3.025 0.729; O -0.967 1.974 -0.184; H -1.449 3.910 0.330; H 0.088 3.340 0.995; H -1.441 2.753 1.665"}}, {"species": "Ag(OMe)", "name": "methoxosilver", "formula": "CH3AgO", "spin": "singlet", "spins_tried": ["singlet", "triplet"], "starts_relaxed": {"by the learned potential": 30, "by DFT, until clearly higher": 10}, "in_PBE0-D3(BJ)": {"bonds_to_the_centre": [{"ligand": "OMe", "count": 1, "distances_Å": {"Ag–O": 2.019}, "bond_order": 0.66, "relaxed_force_constant_N_per_m": 203, "ligand's_intrinsic_charge_e": -0.59}], "centre's_charge_e": {"intrinsic": 0.59, "Bader": 0.56}, "dipole_moment_D": 4.21, "highest_filled_level_eV": -6.22, "orbital_gap_eV": 3.43, "zero_point_energy_kJ_per_mol": 105.3, "entropy_at_298_K_J_per_mol_K": 295, "strongest_harmonic_infrared_bands_[cm⁻¹,km/mol]": [[1113, 114], [1460, 34], [2940, 164], [2980, 77], [2997, 40]], "atoms_Å": "Ag 0.000 0.000 0.000; C -0.727 2.540 -1.358; O -1.002 1.179 -1.297; H -1.380 2.988 -2.123; H -0.928 3.076 -0.418; H 0.308 2.771 -1.652"}}], "notes_on_the_results": {"remarks": ["The dimer is bridged by 2 OMe."]}, "run_times": ["search over shapes, conformers and spins, with the learned potential OrbMol-v2, 2 runs (6 to 12 atoms): 20 to 144 s each on 4 vCPUs (AMD EPYC).", "PBE0-D3(BJ) relaxations and vibrations, in our DFT code (12 atoms): 524 s on 16 vCPUs (AMD EPYC).", "single points in four functionals, with PBE0's charges and bond orders, in our DFT code (12 atoms): 143 s on 8 vCPUs (AMD EPYC).", "PBE0-D3(BJ) relaxations and vibrations, in our DFT code (6 atoms): 253 s on 4 vCPUs (AMD EPYC).", "single points in four functionals, with PBE0's charges and bond orders, in our DFT code (6 atoms): 128 s on 4 vCPUs (AMD EPYC).", "PBE0 single points without and with spin–orbit coupling, in our DFT code, 2 runs (6 to 12 atoms): 12 to 22 s each on 4 vCPUs (AMD EPYC).", "CCSD(T) in a triple-zeta basis, and MP2 in a quadruple-zeta one, in our DFT code (12 atoms): 315 s on 16 vCPUs (AMD EPYC).", "CCSD(T) in a triple-zeta basis, and MP2 in a quadruple-zeta one, in our DFT code (6 atoms): 22 s on 8 vCPUs (AMD EPYC)."]}